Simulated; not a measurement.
{"formula": "VTeSe", "space_group": "P-1", "property": "relaxed structure and formation energy", "method": {"name": "r²SCAN+rVV10", "program": "dft", "known_error": "On layered crystals in our tests, it missed measured formation enthalpies by 0.08 eV per atom and volumes by 1.9% on average. Its competing phases and elements may have used any of our builds. Put on one zero, their energies agreed within 0.13 meV per atom in nine of ten, but about one magnetic run in fifty ended in another state."}, "notes": ["A learned potential took the relaxation's first steps, and DFT finished it. No distortion of lower symmetry was looked for, except any that an order of spins or orbitals brings, so the crystal may be unstable against one.", "The values with spin–orbit coupling rest on a further run, with no atom moved and the spins started along c. All the others leave it out.", "The hull is built from a list of measured and predicted phases of these elements, in the same method. Most of those were relaxed by a learned potential and then loosely by DFT, which in a few left the potential's cell as it was.", "In our tests the cohesive energies of 22 transition metals missed by 0.4 eV per atom on average, and a compound carries its elements' errors in proportion.", "The states at the Fermi level are averaged over about 0.1 eV.", "A label such as V1 counts that element's sites, in the structure's order.", "The formation energy is relative to bcc V, trigonal Te and trigonal Se.", "Without a U, r²SCAN+rVV10 can turn an insulating sulfide or selenide with moments into a metal, as r²SCAN did GaV₄S₈ in our tests, though most such metals had no gap in HSE06 either.", "r²SCAN+rVV10 can give a metal moments that are too large, or that the real one lacks, and can choose the wrong order."], "caution": "Some of these results are doubtful; see the notes after them.", "structure": {"cell": {"a": 6.112, "b": 6.585, "c": 7.014, "alpha": 91.39, "beta": 90.22, "gamma": 92.1}, "sites": [["V", "2i", 0.2352, 0.0012, 0.3825], ["V", "2i", 0.2356, 0.9892, 0.8556], ["Te", "2i", 0.0918, 0.2801, 0.6337], ["Te", "2i", 0.4078, 0.743, 0.118], ["Se", "2i", 0.0976, 0.2246, 0.1314], ["Se", "2i", 0.4114, 0.7751, 0.6203]], "relaxed_in": "r²SCAN+rVV10", "before_relaxation": {"source": "a calculated one from the Alexandria database", "space_group": "P2_1/c", "cell": {"a": 7.257, "b": 6.915, "c": 6.004, "beta": 92.75}, "sites": [["V", "4e", 0, 0.1275, 0.2527], ["Te", "4e", 0.2507, 0.1221, 0.5986], ["Se", "4e", 0.2078, 0.6271, 0.5942]]}}, "values": {"formation_energy_eV_per_atom": -0.636, "energy_above_hull_meV_per_atom": 116, "cohesive_energy_eV_per_atom": 4.02, "band_gap_eV": 0.0, "states_at_fermi_level_per_eV_per_atom": 0.32, "unenhanced_sommerfeld_coefficient_mJ_per_K2_per_mol_of_atoms": 0.76, "density_g_per_cm3": 6.06, "volume_Å3_per_atom": 23.5, "magnetic_order": "antiferromagnetic", "kind_of_order_is_decided_in_this_method": false, "net_moment_μB_per_formula_unit": 0.0, "formation_energy_with_spin_orbit_eV_per_atom": -0.636, "band_gap_with_spin_orbit_eV": 0.0, "states_at_fermi_level_with_spin_orbit_per_eV_per_atom": 0.34, "dimensions_of_bonding": 2, "is_polar": false, "nearest_neighbours_Å": {"V–Se": 2.42, "V–Te": 2.67}, "neighbours": {"V1": "3 Se (1 at 2.49, 1 at 2.53 and 1 at 2.57 Å), 3 Te (1 at 2.68, 1 at 2.69 and 1 at 2.73 Å) and 3 V at 3.32 Å [VSe₃Te₃ octahedron, angles 81 to 104°]", "V2": "3 Se (1 at 2.42, 1 at 2.44 and 1 at 2.61 Å), 3 Te (1 at 2.67, 1 at 2.72 and 1 at 2.76 Å) and 2 V at 3.32 Å [VSe₃Te₃ octahedron, angles 81 to 100°]", "Te1": "3 V (1 at 2.67, 1 at 2.68 and 1 at 2.69 Å)", "Te2": "3 V (1 at 2.72, 1 at 2.73 and 1 at 2.76 Å)", "Se1": "3 V (1 at 2.44, 1 at 2.49 and 1 at 2.61 Å)", "Se2": "3 V (1 at 2.42, 1 at 2.53 and 1 at 2.57 Å)"}, "lowest_mixture_of_other_formulas": [{"formula": "V3Se4", "space_group": "C2/m", "share_of_atoms": 0.583, "formation_energy_eV_per_atom": -1.055, "structure_is_from": "the Materials Project"}, {"formula": "VTe2", "space_group": "Pa-3", "share_of_atoms": 0.25, "formation_energy_eV_per_atom": -0.547, "structure_is_by_analogy": true}, {"formula": "Te", "share_of_atoms": 0.167}], "energy_above_that_mixture_meV_per_atom": 116}, "notes_on_the_results": {"notes": ["The crystal's relaxation began in space group P2_1/c with 12 atoms in the primitive cell, and didn't keep that symmetry.", "Through its 3 Te and 3 Se, each V shares edges with 6 V.", "The strongest bonds, judged by their lengths, form layers, and the shortest contact between those is Te–Te at 3.69 Å.", "Another structure of this formula, one from Alexandria in space group C2/m, lies 39 meV per atom below the crystal. That structure has a formation energy of −0.675 eV per atom and 23.7 Å³ per atom, and is listed with 6 atoms in its primitive cell. On its own mesh of k-points, that structure's gap is zero in r²SCAN+rVV10 (a full calculation may find another magnetic order, and a gap that differs by about 1 eV).", "The magnetic order is undecided, since the lowest states are too close to rank with confidence.", "Against the structure on which the magnetic orders were first compared, the lowest one's relaxation strains the crystal by up to 2.0% and shifts atoms by up to 0.18 Å."]}, "run_times": {"relaxation_and_ground_state": ["The learned potential PET-OMat, first guess at the structure, which DFT may not use (12 atoms): 11 s on 4 vCPUs (AMD EPYC).", "r²SCAN+rVV10 single point (12 atoms, 36 k-points, spin-polarised): 15 s on 4 vCPUs (Intel Xeon).", "r²SCAN+rVV10 single point, 29 runs (light settings): from 12 s (12 atoms, 160 k-points) to 93 s (48 atoms, 48 k-points, spin-polarised) on 16 vCPUs, summing to 19 min.", "r²SCAN+rVV10 relaxation, 15 runs (spin-polarised): from 54 s (12 atoms, 150 k-points, 6 steps) to 4.5 min (12 atoms, 150 k-points, 8 steps) on 16 vCPUs (Intel Xeon), summing to 37 min.", "r²SCAN+rVV10 single point with band energies (24 atoms, 192 k-points, bands at 196 k-points, spin-polarised): 7.4 min on 16 vCPUs (Intel Xeon).", "r²SCAN+rVV10 single point with density of states (24 atoms, 40 k-points, 320-point k-mesh for the density of states, spin-polarised): 10 min on 16 vCPUs (Intel Xeon).", "r²SCAN+rVV10+SOC single point with density of states (24 atoms, 40 k-points, 320-point k-mesh for the density of states): 11 min on 16 vCPUs (Intel Xeon).", "Together these used 23 vCPU-hours."]}}